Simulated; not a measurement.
{"subject": "Segregation of F as an interstitial to the Σ11 (113)[1-10] symmetric tilt boundary of Al3Sc (L12)", "series": ["Guests as interstitials at the Σ11 (113)[1-10] symmetric tilt boundary of Al3Sc (L12), in which the guest changes", "F as an interstitial at the grain boundaries of Al3Sc (L12), in which the boundary changes"], "method": "Plane-wave PAW r²SCAN, at a cutoff of 570 eV, with no spin–orbit coupling, zero-point energy or entropy. The periodic cell has 176 sites and one guest for every 1.11 nm² of the boundary, 10.0 Å from its images. Its size is fixed, and its second boundary, whose atoms are held, is 13.8 Å away. The learned potential PET-MAD proposed forms at the boundary from 66 starts. r²SCAN relaxed 6 of those forms, mostly the likeliest to be lowest. The perfect crystal, in a cell of 108 sites, was searched likewise. Throughout, the perfect crystal included, the guest is an added atom. It may prefer another sort of site, which isn't compared here. A guest beside a vacancy wasn't tried, and a large one may lie lower there. Relaxations ran to 0.015 eV/Å, looser than the program's default, on 4 k-points with a Gaussian smearing of 0.25 eV. Each energy is a single point on 18 k-points, at a smearing of 0.15 eV, with a search for lower electronic states, extrapolated to no smearing. In those the program solves a few k-points and interpolates to the rest, which isn't its default, and the search's trials take a coarser mesh. The other cells' meshes are about as dense. The other methods are such single points on r²SCAN's lowest structures, scaled to their own volume of Al3Sc: PBEsol (510 eV, lengths × 0.9961) and RPBE (510 eV, lengths × 1.0128). Neighbours are an element's atoms up to 1.25 times as far as its nearest. A Bader charge is left out where the program warned that the basins are ill-defined. A segregation energy is a form's energy less that of the guest's lowest form in the perfect crystal, so a negative one means that the boundary binds it. Whether the guest would dissolve or precipitate isn't tested.", "known_errors": "In our tests on 6 cases in conducting compounds, twice the area moved the lowest segregation energy by 0.03 eV on average (3% of the mean size, and at most 0.05 eV), and the change in the work of separation by 0.02 eV on average (2% of the mean size, and at most 0.03 eV). Harder searches on other potentials found a form over 0.05 eV lower, in the bulk or at the boundary, in 1 of 20 random cases, and on the faces in 1 of 20. The wider cells were of NiAl, RuAl and TiN, the searches were in those, ZrN and TaN, and neither had a silicide or an antisite. An added guest in a conducting compound has many forms. ", "lab_check": "Too few measurements could be compared to pass or fail our segregation energies in conducting compounds. Against the only one, a loosely measured free energy in NiAl, r²SCAN bound the guest too strongly, by 438% of the measured size.", "clean_boundary": {"method": "r²SCAN", "crystal": "L12", "sigma": 11, "disorientation_deg": 50.48, "energy_J_m2": 0.538, "excess_volume_A": 0.29, "work_of_separation_J_m2": 2.57, "roomiest_hole_radius_A": 2.23, "roomiest_hole_radius_in_the_bulk_A": 2.04, "repeat_in_coincidence_cells": 1, "found_by": "A search of 1,468 trials on interatomic potentials, ranked by the learned PET-MAD, varied the grains' slide, the boundary's number of atoms and its repeat, at the crystal's composition. r²SCAN relaxed the lowest candidates, and this is the lowest of those that ended soundly, or the simplest that ties with it."}, "in_the_perfect_crystal": [{"form": "interstitial", "r²SCAN": {"nearest_site_of_the_clean_cell_A": 1.69, "guest_to_neighbours_A": {"Al": [1.94, 1.94, 1.94], "Sc": [2.19]}, "guest_Voronoi_volume_A3": 11.8, "largest_move_of_the_host_A": 0.26, "guest_Bader_charge_e": -1.12}}, {"form": "interstitial", "r²SCAN": {"nearest_site_of_the_clean_cell_A": 1.48, "guest_to_neighbours_A": {"Al": [1.82, 1.82], "Sc": [2.37, 2.37]}, "guest_Voronoi_volume_A3": 11.6, "largest_move_of_the_host_A": 0.35, "guest_Bader_charge_e": -1.1, "above_the_lowest_eV": 0.1}}], "at_the_boundary": [{"form": "interstitial, on the plane", "such_places_per_nm2": 1.81, "r²SCAN": {"nearest_site_of_the_clean_cell_A": 1.48, "guest_to_neighbours_A": {"Al": [1.8], "Sc": [2.05, 2.05]}, "guest_Voronoi_volume_A3": 13.9, "largest_move_of_the_host_A": 0.32, "guest_Bader_charge_e": -0.98, "segregation_energy_eV": -1.33}}, {"form": "interstitial, on the plane", "such_places_per_nm2": 1.81, "r²SCAN": {"nearest_site_of_the_clean_cell_A": 1.61, "guest_to_neighbours_A": {"Al": [1.99, 1.99], "Sc": [2.19, 2.19]}, "guest_Voronoi_volume_A3": 12.8, "largest_move_of_the_host_A": 0.39, "guest_Bader_charge_e": -1.05, "segregation_energy_eV": -1.18}}, {"form": "interstitial, 1.5 Å from the plane", "such_places_per_nm2": 3.61, "r²SCAN": {"nearest_site_of_the_clean_cell_A": 1.47, "guest_to_neighbours_A": {"Al": [1.83, 1.83], "Sc": [2.21]}, "guest_Voronoi_volume_A3": 12.7, "largest_move_of_the_host_A": 0.38, "segregation_energy_eV": -0.8}}, {"form": "interstitial, on the plane", "such_places_per_nm2": 3.61, "r²SCAN": {"nearest_site_of_the_clean_cell_A": 1.61, "guest_to_neighbours_A": {"Al": [1.9, 1.91, 1.91]}, "guest_Voronoi_volume_A3": 13.3, "largest_move_of_the_host_A": 0.29, "guest_Bader_charge_e": -1.12, "segregation_energy_eV": -0.73}}, {"form": "interstitial, 0.9 Å from the plane", "such_places_per_nm2": 7.22, "r²SCAN": {"nearest_site_of_the_clean_cell_A": 1.46, "guest_to_neighbours_A": {"Al": [1.83, 1.84], "Sc": [2.29]}, "guest_Voronoi_volume_A3": 13.2, "largest_move_of_the_host_A": 0.37, "guest_Bader_charge_e": -1.07, "segregation_energy_eV": -0.63}}], "lowest_form": {"segregation_energy_eV": {"r²SCAN": -1.33, "PBEsol": -1.17, "RPBE": -1.18}, "agreement": "The methods agree on the sign. In r²SCAN, PBEsol and RPBE the boundary binds the guest. They span 0.16 eV, or 12% of the largest."}, "cohesion": {"method": "The cell is parted at the weakest cut that was found for the clean boundary (others may be as weak) by 13 Å of vacuum, with a dipole correction, and relaxed. The change in the work of separation is the guest's energy on the faces less that in its lowest form at the boundary (Rice and Wang's measure), so a positive one strengthens it and a negative one embrittles it. This is ideal brittle parting, with no plasticity, and it matters only as far as the guest gathers there. r²SCAN relaxed 3 of the potential's forms on the faces.", "lab_check": "Too few measurements could be compared to pass or fail our changes to cohesion in conducting compounds. r²SCAN had the right sign for 0 of 2 guests that mechanical tests find to strengthen NiAl's boundaries, or for 2 of 2 with the guest left where the cut finds it. No other compound was checked.", "with_the_guest_in_its_lowest_form_on_or_just_under_either_face": {"form": "added, 1.2 Å beyond the outermost plane of a face that ends in Al and Sc", "r²SCAN": {"guest_to_neighbours_A": {"Al": [1.88, 1.88]}, "largest_move_of_the_host_A": 0.15, "guest_Bader_charge_e": -0.99, "change_in_work_function_eV": 0.03, "segregation_energy_eV": -2.92}, "change_in_work_of_separation_eV_per_guest": {"r²SCAN": -1.58, "PBEsol": -1.67, "RPBE": -1.68}, "at_this_coverage": {"r²SCAN": {"J_m2": -0.23, "percent_of_the_clean_work": -8.9}}, "agreement": "The methods agree on the sign. In r²SCAN, PBEsol and RPBE it lowers the work of separation of the boundary. They span 0.10 eV, or 6% of the largest."}, "with_the_guest_left_where_that_cut_finds_it": {"form": "added, 1.3 Å beyond the outermost plane of a face that ends in Al and Sc", "r²SCAN": {"guest_to_neighbours_A": {"Al": [1.84], "Sc": [2.07]}, "largest_move_of_the_host_A": 0.09, "guest_Bader_charge_e": -0.91, "change_in_work_function_eV": 0.1, "segregation_energy_eV": -2.84}, "change_in_work_of_separation_eV_per_guest": {"r²SCAN": -1.51, "PBEsol": -1.63, "RPBE": -1.67}, "at_this_coverage": {"r²SCAN": {"J_m2": -0.22, "percent_of_the_clean_work": -8.5}}, "agreement": "The methods agree on the sign. In r²SCAN, PBEsol and RPBE it lowers the work of this parting, which isn't the easiest. They span 0.16 eV, or 10% of the largest."}}, "structure": {"about": "The lowest form at the boundary, relaxed in r²SCAN, in Å, from the guest outwards. The boundary is normal to z.", "cell": [[11.559, 0.0, 0.0], [-2.89, 9.584, 0.0], [0.0, 0.0, 27.679]], "atoms": "F 0.00 0.00 0.00; Al 0.02 1.80 -0.01; Sc 0.00 -1.33 1.56; Sc 0.01 -1.32 -1.57; Al -1.45 1.01 2.58; Al -1.45 1.01 -2.58; Al 1.47 1.01 2.57; Al 1.47 1.02 -2.58; Sc -2.93 1.41 0.00; Sc 2.95 1.43 0.00; Al -2.89 -1.19 -1.39; Al -2.89 -1.19 1.38; Al 2.90 -1.18 1.39; Al 2.91 -1.18 -1.39; Al 1.49 -3.37 0.00; Al -1.48 -3.38 0.00; Al -1.45 3.64 1.37; Al -1.45 3.64 -1.38; Al 1.47 3.66 1.37; Al 1.47 3.66 -1.38; Al -1.46 -1.66 3.91; Al 1.47 -1.66 3.90; Al -1.46 -1.66 -3.91; Al 1.48 -1.66 -3.91; Al 0.01 -3.90 2.62; Al 0.01 -3.89 -2.62; Al 0.01 3.15 3.83; Al 0.01 3.15 -3.84; Sc 0.01 0.53 5.06; Sc 0.01 0.53 -5.07; Al -4.32 1.01 2.57; Al -4.32 1.01 -2.58; Al 4.34 1.02 2.57; Al 4.34 1.02 -2.58; Sc -2.87 -3.79 2.62; Sc -2.87 -3.79 -2.63; Sc 2.89 -3.79 2.62; Sc 2.89 -3.79 -2.63; Al -4.30 -3.35 0.00; Al 4.31 -3.34 0.00; Sc -2.88 3.14 3.86; Sc -2.88 3.14 -3.87; Sc 2.90 3.16 3.85; Sc 2.90 3.16 -3.86; Al -4.34 3.62 1.36; Al -4.34 3.63 -1.37; Al 4.36 3.64 1.36; Al 4.36 3.64 -1.37; Al -2.88 0.53 5.07; Al -2.88 0.53 -5.07; Al 2.90 0.53 5.06; Al 2.90 0.53 -5.07; Al -5.77 1.51 -0.01; Al -4.32 -1.64 3.86; Al -4.32 -1.64 -3.87; Al 4.34 -1.64 3.86; Al 4.34 -1.64 -3.87; Sc 5.79 -1.18 1.47; Sc 5.79 -1.18 -1.48; Al 0.01 -2.08 6.34; Al 0.01 -2.08 -6.34; Al -1.44 -4.27 5.09; Al 1.46 -4.27 5.09; Al -1.44 -4.27 -5.10; Al 1.46 -4.27 -5.10; Al 1.45 2.70 6.31; Al -1.43 2.70 6.32; Al -1.43 2.70 -6.33; Al 1.45 2.71 -6.32; Sc -2.89 -2.08 6.33; Sc -2.88 -2.08 -6.33; Sc 2.90 -2.08 6.33; Sc 2.91 -2.08 -6.33; Al 5.79 -3.83 2.57; Al 5.79 -3.83 -2.58; Al -5.77 3.15 3.83; Al -5.77 3.15 -3.83; Al -1.43 0.10 7.55; Al 1.45 0.10 7.55; Al -1.43 0.10 -7.55; Sc -5.77 0.54 5.06; Al 1.46 0.10 -7.55; Sc -5.77 0.54 -5.06; Al -4.33 -4.26 5.08; Al -4.33 -4.26 -5.09; Al 4.35 -4.26 5.08; Al 4.35 -4.26 -5.09; Al -4.33 2.71 6.32; Al 4.35 2.71 6.32; Al -4.33 2.71 -6.33; Al 4.35 2.71 -6.32; Al -4.33 0.10 7.55; Al -4.33 0.10 -7.55; Al 4.35 0.10 7.55; Al 4.35 0.10 -7.55; Al 5.79 -2.07 6.32; Al 5.79 -2.07 -6.33; Sc 0.01 -4.70 7.55; Sc 0.01 -4.70 -7.56; Sc 0.01 2.27 8.81; Sc 0.01 2.27 -8.81; Al -1.44 -2.52 8.78; Al 1.46 -2.52 8.78; Al -1.44 -2.52 -8.79; Al 1.46 -2.52 -8.79; Al -2.88 -4.71 7.54; Al -2.88 -4.70 -7.54; Al 2.90 -4.70 7.54; Al 2.90 -4.70 -7.54; Al -2.88 2.27 8.80; Al 2.90 2.27 8.80; Al -2.88 2.27 -8.81; Al 2.90 2.28 -8.80; Al 0.01 -0.34 10.04; Al 0.01 -0.34 -10.04; Al -4.32 -2.52 8.78; Al -4.32 -2.52 -8.79; Al 4.34 -2.52 8.78; Al 4.34 -2.52 -8.79; Sc -2.88 -0.34 10.01; Sc 2.90 -0.34 10.01; Sc -2.88 -0.34 -10.02; Sc 2.90 -0.34 -10.02; Sc 5.79 -4.69 7.54; Sc 5.79 -4.69 -7.55; Sc -5.77 2.27 8.81; Sc -5.77 2.27 -8.82; Al -1.44 4.45 9.99; Al 1.46 4.45 9.99; Al -1.44 4.45 -10.00; Al 1.46 4.45 -10.00; Al -1.44 1.80 11.29; Al 1.46 1.79 11.29; Al -1.44 1.80 -11.30; Al 1.46 1.80 -11.30; Al 5.79 -0.34 10.04; Al 5.79 -0.34 -10.04; Sc 0.01 -2.98 11.23; Sc 0.01 -2.98 -11.23; Al -4.32 4.45 9.99; Al -4.32 4.45 -10.00; Al 4.34 4.45 9.99; Al 4.34 4.45 -10.00; Al -2.88 -2.93 11.29; Al 2.90 -2.93 11.29; Al -2.88 -2.93 -11.29; Al 2.90 -2.93 -11.29; Al -4.32 1.79 11.29; Al -4.32 1.79 -11.30; Al 4.34 1.80 11.29; Al 4.34 1.80 -11.30; Al -1.42 -0.82 12.48; Al 1.44 -0.82 12.48; Al -1.42 -0.82 -12.49; Al 1.44 -0.82 -12.49; Sc 5.79 -2.98 11.23; Sc 5.79 -2.98 -11.23; Sc 0.01 4.00 12.37; Sc 0.01 4.00 -12.37; Al -4.33 -0.82 12.48; Al -4.33 -0.82 -12.49; Al 4.35 -0.82 12.48; Al 4.35 -0.82 -12.49; Al -2.88 4.01 12.45; Al 2.90 4.01 12.45; Al -2.88 4.01 -12.46; Al 2.90 4.01 -12.46; Al 0.01 1.31 13.84; Sc -2.88 1.44 13.84; Sc 2.90 1.44 13.84; Sc -5.77 4.00 12.37; Sc -5.77 4.00 -12.37; Al -1.40 -3.41 13.84; Al 1.42 -3.41 13.84; Al -4.36 -3.41 13.84; Al 4.38 -3.41 13.84; Al -5.77 1.31 13.84"}, "run_times": ["relaxations with the learned potential PET-MAD, which propose the guest's sites, 3 runs (108 to 176 atoms): 115 to 318 s each on 16 vCPUs (AMD EPYC, Intel Xeon).", "r²SCAN relaxation, 12 runs (108 to 177 atoms): 80 to 598 s each on 8 vCPUs (AMD EPYC, Intel Xeon).", "r²SCAN single point, with a search for lower electronic states, in the DFT code, 3 runs (108 to 109 atoms): 279 to 431 s each on 8 vCPUs (AMD EPYC).", "PBEsol stresses of the perfect crystal, for its lattice, in the DFT code (4 atoms): 5 s on 16 vCPUs (AMD EPYC).", "PBEsol single point, with a search for lower electronic states, in the DFT code, 2 runs (108 to 109 atoms): 109 to 113 s each on 8 vCPUs (AMD EPYC).", "RPBE stresses of the perfect crystal, for its lattice, in the DFT code (4 atoms): 5 s on 16 vCPUs (AMD EPYC).", "RPBE single point, with a search for lower electronic states, in the DFT code, 2 runs (108 to 109 atoms): 134 to 137 s each on 8 vCPUs (AMD EPYC).", "r²SCAN single point, with a search for lower electronic states, in the DFT code, in which at least one calculation stopped for want of memory (176 atoms): 1,097 s on 16 vCPUs (AMD EPYC).", "r²SCAN single point, with a search for lower electronic states, in the DFT code, 9 runs (176 to 177 atoms): 57 to 75 s each on one H200.", "PBEsol single point, with a search for lower electronic states, in the DFT code, 2 runs (176 to 177 atoms): 21 to 22 s each on one H200.", "RPBE single point, with a search for lower electronic states, in the DFT code, 2 runs (176 to 177 atoms): 24 to 25 s each on one H200.", "r²SCAN relaxation, 4 runs (176 to 177 atoms): 12 to 17 s each on one H200.", "r²SCAN relaxation (176 atoms): 204 s on 16 vCPUs (AMD EPYC).", "PBEsol single point, with a search for lower electronic states, in the DFT code, in which at least one calculation stopped for want of memory, 3 runs (176 to 177 atoms): 356 to 1,362 s each on 16 vCPUs (AMD EPYC, Intel Xeon).", "PBEsol single point, with a search for lower electronic states, in the DFT code, 3 runs (176 to 177 atoms): 34 to 35 s each on one H100.", "RPBE single point, with a search for lower electronic states, in the DFT code, in which at least one calculation stopped for want of memory, 3 runs (176 to 177 atoms): 421 to 496 s each on 16 vCPUs (AMD EPYC).", "RPBE single point, with a search for lower electronic states, in the DFT code, 3 runs (176 to 177 atoms): 36 to 48 s each on one H100."]}